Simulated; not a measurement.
{"formula": "AcHgIO6", "space_group": "P312", "property": "effective masses", "method": {"name": "r²SCAN without spin–orbit coupling or phonons, as the bare bands' conductivity masses, averaged over each edge's carriers at 300 K", "program": "The DFT code and BoltzTraP2 26.3.1"}, "notes": ["A carrier's mass is the harmonic mean over directions.", "The distance to the next band is the least at one k-point, among the states within 0.1 eV of the edge.", "Spin–orbit coupling on its heavy atoms can change the masses markedly.", "Coordinates of k are in the reciprocal axes of the conventional cell.", "The remaining notes are on the crystal's structure and ground state.", "The gap in r²SCAN is typically 20 to 30% too narrow, by our tests."], "caution": "Some of these results are doubtful; see the notes after them.", "values": {"electron_mass_mₑ": 0.45, "electron_masses_by_direction_mₑ": {"in the ab plane": 0.43, "along c": 0.5}, "electron_density_of_states_mass_mₑ": 0.44, "effective_density_of_conduction_states_at_300_K_per_cm3": 7.4e+18, "conduction_bottom_at": "Γ", "distance_to_the_next_conduction_band_eV": 2.38, "hole_mass_mₑ": 5.8, "hole_masses_by_direction_mₑ": {"in the ab plane": 5.1, "along c": 8.0}, "hole_density_of_states_mass_mₑ": 9.4, "effective_density_of_valence_states_at_300_K_per_cm3": 7.2e+20, "valence_top_at": "near k = (0, 0, 0.29)", "distance_to_the_next_valence_band_eV": 0.0}, "structure": {"cell": {"a": 5.644, "c": 5.122}, "sites": [["Hg", "1a", 0, 0, 0], ["Ac", "1d", "1/3", "2/3", 0.5], ["I", "1e", "2/3", "1/3", 0], ["O", "6l", 0.3943, 0.0591, 0.7873]], "relaxed_in": "r²SCAN", "starting_structure": "a calculated one from the Alexandria database"}, "ground_state": {"method": "r²SCAN", "program": "dft", "energy_above_hull_meV_per_atom": 0, "magnetic_order": "none"}, "notes_on_the_results": {"on_the_method": {"known_error": "We have no test on bands as narrow as its holes', whose masses depend strongly on the functional, and whose real carriers often hop as small polarons, while in our tests the electrons' masses of 12 semiconductors were 8% off HSE06's."}}, "run_times": {"this_property": ["r²SCAN single point with band energies, 3 runs (9 atoms, 80 k-points): from 5 s (bands at 1 k-point) to 27 s (bands at 65 k-points) on 4 vCPUs, summing to 54 s.", "r²SCAN single point with band energies, 3 runs (9 atoms, 80 k-points): from 16 s (bands at 206 k-points) to 34 s (bands at 320 k-points) on 16 vCPUs (Intel Xeon), summing to 70 s.", "BoltzTraP2, band interpolation and Boltzmann transport (9 atoms, 3 bands, 293 irreducible k-points): 5 s on 4 vCPUs (Intel Xeon).", "Together these used 23 vCPU-minutes."]}}